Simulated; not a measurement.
{"formula": "C20H17ClN2O4", "space_group": "P1", "property": "spin–orbit splittings at the band edges", "method": {"name": "r²SCAN with spin–orbit coupling", "program": "dft", "known_error": "In our tests on 11 semiconductors with no atom heavier than tellurium, r²SCAN's split-off energies were typically 5% under the measured ones (in Carrier and Wei, arXiv:cond-mat/0403409), while its gaps are usually too narrow, and its spin splittings have had only one test against measurement (Sakano et al., arXiv:1205.3005)."}, "notes": ["The bands, and so the gap, were made self-consistent with spin–orbit coupling, with no atom moved.", "Coordinates of k are in the reciprocal axes of the conventional cell.", "The remaining notes are on the crystal's structure and ground state.", "In a crystal of molecules, the gap in r²SCAN+rVV10 was typically 35 to 45% narrower than by G₀W₀ in our tests."], "values": {"r²SCAN_gap_without_the_coupling_eV": 3.44, "r²SCAN_gap_with_the_coupling_eV": 3.44, "valence_top_at": "zone-boundary point k = (0, 0, 0.5)", "conduction_bottom_at": "near k = (0.33, 0.33, −0.25)", "valence_spin_splitting_meV": 0, "valence_spin_splitting_coefficient_α_eV_Å": "under 0.05", "conduction_spin_splitting_meV": 0}, "structure": {"cell": {"a": 5.442, "b": 8.933, "c": 9.287, "alpha": 70.06, "beta": 81.19, "gamma": 84.18}, "sites": [["C", "1a", 0, 0, 0], ["C", "1a", 0.0327, 0.3473, 0.5926], ["C", "1a", 0.1155, 0.0985, 0.1924], ["C", "1a", 0.1469, 0.0954, 0.0406], ["C", "1a", 0.2751, 0.445, 0.9745], ["C", "1a", 0.278, 0.5937, 0.1562], ["C", "1a", 0.3416, 0.183, 0.9273], ["C", "1a", 0.3708, 0.6235, 0.2743], ["C", "1a", 0.3881, 0.4728, 0.1007], ["C", "1a", 0.5767, 0.5333, 0.3373], ["C", "1a", 0.5925, 0.3823, 0.1641], ["C", "1a", 0.623, 0.3625, 0.8008], ["C", "1a", 0.669, 0.2328, 0.7465], ["C", "1a", 0.687, 0.4133, 0.2816], ["C", "1a", 0.7781, 0.4896, 0.7501], ["C", "1a", 0.7802, 0.9207, 0.2578], ["C", "1a", 0.8155, 0.9147, 0.1083], ["C", "1a", 0.8745, 0.2224, 0.6411], ["C", "1a", 0.933, 0.0105, 0.3001], ["C", "1a", 0.9845, 0.4788, 0.645], ["H", "1a", 0.0288, 0.9933, 0.8844], ["H", "1a", 0.1122, 0.5743, 0.6032], ["H", "1a", 0.086, 0.4053, 0.0156], ["H", "1a", 0.1982, 0.3429, 0.5124], ["H", "1a", 0.1186, 0.6641, 0.1065], ["H", "1a", 0.2377, 0.1651, 0.2271], ["H", "1a", 0.2619, 0.5566, 0.8783], ["H", "1a", 0.2824, 0.7169, 0.3175], ["H", "1a", 0.4764, 0.0156, 0.8166], ["H", "1a", 0.6497, 0.5563, 0.4296], ["H", "1a", 0.6779, 0.2866, 0.1233], ["H", "1a", 0.6366, 0.8545, 0.3429], ["H", "1a", 0.7005, 0.8415, 0.0764], ["H", "1a", 0.7413, 0.5918, 0.7892], ["H", "1a", 0.8468, 0.3426, 0.3301], ["H", "1a", 0.9124, 0.1195, 0.6036], ["H", "1a", 0.9096, 0.0102, 0.4181], ["O", "1a", 0.0573, 0.8456, 0.6986], ["O", "1a", 0.3666, 0.0229, 0.5437], ["O", "1a", 0.4186, 0.7465, 0.5763], ["O", "1a", 0.4484, 0.8355, 0.7853], ["N", "1a", 0.414, 0.3286, 0.9111], ["N", "1a", 0.4892, 0.1261, 0.8265], ["Cl", "1a", 0.3216, 0.8635, 0.6489]], "relaxed_in": "r²SCAN+rVV10", "starting_structure": "a measured one from the Crystallography Open Database"}, "ground_state": {"method": "r²SCAN+rVV10", "program": "dft", "energy_above_hull_meV_per_atom": 385, "magnetic_order": "none"}, "notes_on_the_results": {"notes": ["Without the coupling, neither edge is a threefold level that lies clear of the other bands, so no split-off energy is given.", "Spins at the valence edge: the band's two branches lie within 1 meV of each other. Near the zone-boundary point k = (0, 0, 0.5) they have no splitting that is linear in k, or one with a coefficient under 0.05 eV Å.", "Spins at the conduction edge: the band's two branches lie within 1 meV of each other. The edge is a valley away from the k-points at which time reversal makes them meet, so it has no linear coefficient.", "The remaining notes are on the crystal's structure and ground state.", "Its volume ends 8% smaller than in the measured structure from which it began. The calculation leaves out thermal and zero-point expansion."]}, "run_times": {"this_property": ["r²SCAN single point, 2 runs (44 atoms): 13 s (30 k-points) and 35 s (112 k-points) on 16 vCPUs (AMD EPYC).", "r²SCAN single point with band energies, 3 runs (44 atoms, 30 k-points): from 14 s (bands at 15 k-points) to 32 s (bands at 114 k-points) on 16 vCPUs (AMD EPYC), summing to 70 s.", "r²SCAN+SOC single point with band energies (44 atoms, 30 k-points, with a search for the band edges over many further k-points): 2.1 min on 16 vCPUs (AMD EPYC).", "Together these used 65 vCPU-minutes."]}}